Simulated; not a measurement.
{"step": "NiHCl* → NiCl* + H*", "face": "Ni₂Al₃(10-11)", "about": "Part of a network of reactions for the thermal atomic layer deposition of Ni2Al3 on itself. The slab was cut from the crystal at rev-vdW-DF2's lattice (a = 4.023, c = 4.895 Å), and is 8.5 Å thick, with its lowest 56% of atoms held and Al outermost. In rev-vdW-DF2 it had the lowest surface energy of 27 endings of 9 low-index faces that aren't polar, each in its smallest cell, at chemical potentials midway between those of the film's equilibria with its two neighbouring solids. In rev-vdW-DF2's tests of this slab with Cl, CO and an adatom, a finer k-mesh than the energies' moved an energy of adsorption by up to 0.01 eV (0.9%), a wider cell (where the site was the same) by 0.01 eV (0.9%), and more held layers by 0.04 eV (2.9%), where the percentages are of those energies' mean size.", "method": "Plane-wave PAW DFT in our DFT code. rev-vdW-DF2 made the structures and vibrations, from starts that learned potentials proposed, and r²SCAN+rVV10, optB88-vdW and RPBE are single points on those structures. optB88-vdW is close kin to rev-vdW-DF2, so their agreement shows little, and RPBE has no dispersion, so it binds large fragments too weakly. A star marks what is adsorbed. Each fragment is alone in its cell on a clean face, where a film that grows is crowded and rough. Energies are electronic, with no zero-point energy unless they say so. The slab is Al60Ni30, with its lowest 50 atoms held, in a cell of 1.21 nm² by 25 Å, with a dipole correction. Its k-mesh is 2×2 shifted for structures and 3×3 for energies, which are extrapolated from a Gaussian smearing of 0.2 eV. Each energy had a search for lower electronic states. rev-vdW-DF2's also tested for a magnet, and the other methods have spin only where it found one. Wavenumbers are with the slab held still, so by the reduced mass the stretch of a bond to one of its atoms is too low, by up to about half where that atom is much the lighter. Reactants and products are each at their lowest found, and apart, from runs that aren't among those timed here. Atoms count as bonded within 1.22 times the sum of their covalent radii plus 0.1 Å, and hollows of different stacking aren't told apart.", "search": "The learned potential PET-MAD began 18 scans and 40 guesses with the bonds half made, and refined the lowest, which it also tried at 24 other places. Another learned potential climbed from 32 copies of the lowest tops. DFT tried 2 of the lowest paths, and a lower one may exist. Moves between sites and conformers are taken to be faster than the step. One calculator jumped between all these structures, which is the likely cause of any warning on its trajectory's energy.", "known_errors": ["Against 15 barriers of small molecules on Ru, Rh, Ir and NiAl, derived from measurements (three are those of functionals that match molecular beams, one of them RPBE), the mean absolute error was 0.41 eV (46% of the mean size) in rev-vdW-DF2, 0.50 (55%) in r²SCAN+rVV10, 0.35 (39%) in optB88-vdW and 0.16 (18%) in RPBE. On average rev-vdW-DF2 put the 7 from the gas 0.56 eV (77%) too low, the 5 splittings on the surface 0.29 eV (31%) too low and the 3 recombinations 0.28 eV (22%) too high. In rev-vdW-DF2, 29 differences between them of over 0.2 eV (0.87 on average) were 58% off, and 86% had the right sign. So rev-vdW-DF2 missed our pass mark (0.2 eV and 25%, with differences under 50% off and 85% right in sign). RPBE met it. Trends between faces are barely tested. No measured case had a halogen, a precursor or a large ligand, or was on Mo or a silicide.", "In all 26 whole reactions that were checked against tabulated enthalpies (of metal halides, carbonyls and RuO₄), all four methods put the way from the gaseous precursor to the film too far uphill, by a mean 1.6 to 1.9 eV a molecule (47% to 57% of the mean size). Their spread doesn't show this error, and how it's shared among the steps is unknown.", "A random 162 steps were searched again on PET-MAD alone, about three times as hard and from another seed. In rev-vdW-DF2 its top was over 0.1 eV lower (about 14% of a typical barrier) in 24, and that much higher in 11. Only 10 of the lower ones were converged saddles that lead to the products, and those were at most 0.5 eV lower.", "As a test of the program alone, VASP made r²SCAN+rVV10 single points on the same structures for 1099 steps of smaller fragments without spin. Its barriers differed from our DFT code's by a mean 0.004 eV (0.6% of their mean size), and by at most 0.03."], "outcome": "The top is a saddle that was converged on DFT's forces, with a negative curvature along its mode. DFT relaxations from its two sides gave the structures before and after it. Those could stop at 0.05 eV/Å, so either may be a shelf and no true minimum.", "top_above_the_reactants_eV": {"rev-vdW-DF2": 0.41, "r²SCAN+rVV10": 0.53, "optB88-vdW": 0.38, "RPBE": 0.34, "range": "0.19 eV, 46% of their mean size (0.15 eV without RPBE)"}, "reaction_energy_eV": {"rev-vdW-DF2": -0.03, "r²SCAN+rVV10": 0.06, "optB88-vdW": -0.07, "RPBE": -0.1, "range": "0.16 eV, of values near zero (0.13 eV without RPBE)", "signs": "differ"}, "rates": {"about": "By transition-state theory, at kT/h over the highest in free energy of the top and the two sides, with no tunnelling, diffusion or count of equivalent paths. Where two fragments meet, a constant is per site, and is to be multiplied by both coverages. The adsorbate's atoms vibrate harmonically on a rigid slab, with imaginary modes and those under 50 cm⁻¹ raised to that, which understates the entropy of what is loosely bound.", "°C": [200, 300, 400], "forward": {"rev-vdW-DF2_zero_point_change_to_the_top_eV": -0.06, "rev-vdW-DF2_prefactor_over_the_top_at_300_°C_per_s": "1.7e+13", "log10_rate_constant_per_s": {"rev-vdW-DF2": [9.5, 10.2, 10.7], "r²SCAN+rVV10": [8.1, 9.1, 9.8], "optB88-vdW": [9.8, 10.4, 10.9], "RPBE": [10.2, 10.8, 11.2], "range": [2.1, 1.7, 1.4], "range_without_RPBE": [1.7, 1.3, 1.1]}}, "backward": {"rev-vdW-DF2_zero_point_change_to_the_top_eV": -0.04, "rev-vdW-DF2_prefactor_over_the_top_at_300_°C_per_s": "8.3e+12", "log10_rate_constant_per_s": {"rev-vdW-DF2": [8.6, 9.3, 9.9], "r²SCAN+rVV10": [8.2, 9.1, 9.7], "optB88-vdW": [8.5, 9.3, 9.8], "RPBE": [8.6, 9.4, 9.9], "range": [0.4, 0.3, 0.2], "range_without_RPBE": [0.4, 0.2, 0.2]}}}, "in_rev-vdW-DF2": {"apart": {"NiHCl*": "Ni to 4 Al; Cl to 1 Al; H to 1 Al", "NiCl*": "Ni to 4 Al; Cl to 1 Al", "H*": "H to 1 Al"}, "along_the_path": {"before": {"eV_against_the_top_on_the_structures_mesh": -0.4, "parting_Ni1–H3_Å": 1.65, "bonded": "Ni to 4 Al; Cl to 1 Al; H to 1 Al"}, "top": {"eV_against_the_top_on_the_structures_mesh": 0.0, "parting_Ni1–H3_Å": 2.91, "bonded": "Ni to 4 Al; Cl to 1 Al; H to 1 Al"}, "after": {"eV_against_the_top_on_the_structures_mesh": -0.39, "parting_Ni1–H3_Å": 4.29, "bonded": "Ni to 4 Al; Cl to 1 Al; H to 1 Al"}}, "at_the_top": {"bonds_to_the_slab_Å": {"Ni1–Al(s)": [2.34, 2.35, 2.36, 2.41], "Cl2–Al(s)": [2.35], "H3–Al(s)": [1.67]}, "own_bonds_Å": {"Ni1–Cl2": 2.28}, "bader_charge_e": -2.92, "bader_charges_e": {"Ni1": -1.49, "Cl2": -0.73, "H3": -0.7}, "work_function_eV": {"clean": 3.87, "with_it": 4.32}, "largest_move_of_a_slab_atom_Å": 0.42, "wavenumbers_cm-1": "256i 59 108 162 162 201 279 484 1520", "structure_Å": "Ni1 0.00 0.00 1.45; Cl2 1.03 1.71 2.54; H3 -1.00 -2.72 1.73; Al(s) 1.48 -1.01 -0.08; Al(s) -1.63 0.82 -0.04; Al(s) 0.99 1.71 0.19; Al(s) -1.06 -1.84 0.32"}}, "run_times": ["a search for a fragment's poses with the learned potential PET-MAD (93 atoms): 221 s on 16 vCPUs (Intel Xeon).", "a search for a step's saddles with the learned potential PET-MAD (93 atoms): 445 s on 16 vCPUs (AMD EPYC).", "rev-vdW-DF2 search for a saddle and its ends in our DFT code, with the learned potential PET-MAD choosing the steps (93 atoms): 791 s on 16 vCPUs (Intel Xeon).", "rev-vdW-DF2 relaxation of a slab in our DFT code (90 atoms): 31 s on 16 vCPUs (AMD EPYC).", "rev-vdW-DF2 single point on a slab in our DFT code, with a search for lower electronic states, 3 runs (90 to 93 atoms): 43 to 650 s each on 16 vCPUs (AMD EPYC, Intel Xeon).", "r²SCAN+rVV10 single point on a slab in our DFT code, with a search for lower electronic states, 2 runs (90 to 93 atoms): 132 to 135 s each on 16 vCPUs (AMD EPYC).", "optB88-vdW single point on a slab in our DFT code, with a search for lower electronic states, 2 runs (90 to 93 atoms): 32 to 64 s each on 16 vCPUs (AMD EPYC).", "RPBE single point on a slab in our DFT code, with a search for lower electronic states, 2 runs (90 to 93 atoms): 42 to 53 s each on 16 vCPUs (AMD EPYC).", "searches for saddles and their ends with a learned potential, and not DFT (93 atoms): 15 s on one shared H100.", "rev-vdW-DF2 force constants of an adsorbate by finite differences in our DFT code (93 atoms): 226 s on 16 vCPUs (AMD EPYC)."]}